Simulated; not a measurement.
{"formula": "Ba2ZnSb2", "space_group": "Ibam", "property": "point defect", "of": {"defect": "Al on Zn's site"}, "method": {"name": "r²SCAN+rVV10 supercell at one k-point, searched from several starting structures in PBEsol, corrected for its size, and set against HSE06's band edges", "program": "VASP 6.6.1, with our DFT code for the band edges and the permittivity, and pydefect 0.10.1 for the correction", "known_error": "Twenty donors' levels were 0.15 eV from measured ones on average, but the seven deeper than 0.1 eV were 0.4 off and the worst 1.4; formation energies were 0.5 eV off for Schottky and Frenkel pairs, nearly all in halides, and a like calculation of neutral oxygen vacancies was 0.8 eV off."}, "notes": ["Charges from +1 to −1 were calculated, in a supercell of 50 atoms whose images lie 13.1 Å apart. There, at one mean-value k-point, away from Γ, VASP relaxed eight defect structures with PBEsol, and then, with r²SCAN+rVV10, the best at each charge that the defect held. A relaxation stops, often at its first step in the second functional, once it is predicted to gain under 4 meV more in the first or 8 meV in the second, and that gain is counted. One that runs out of steps may have up to 50 meV left. The size correction (after Kumagai and Oba) uses a static permittivity of 16 to 23 by axis.", "Only the nearest neighbours are listed, so longer bonds may be left out.", "The remaining notes are on the crystal's structure and ground state.", "Without spin–orbit coupling, a narrow gap in r²SCAN+rVV10 of a compound of Sb, Te, Hg or Tl can be too wide as well as too narrow.", "With spin–orbit coupling a gap in r²SCAN+rVV10 is usually too narrow, so it needn't be nearer the real one than the gap without."], "caution": "Some of these results are doubtful; see the notes after them.", "structure": {"cell": {"a": 7.197, "b": 14.161, "c": 6.966}, "sites": [["Ba", "8j", 0.2038, 0.3632, 0], ["Zn", "4a", 0, 0, 0.25], ["Sb", "8j", 0.2054, 0.1104, 0]], "relaxed_in": "r²SCAN+rVV10", "starting_structure": "a measured one from the Crystallography Open Database"}, "values": {"host_band_gap_eV": 0.8, "stable_charges": [1, 0], "transition_levels": [{"charges": "+1/0", "above_valence_band_eV": 0.77, "below_conduction_band_eV": 0.03, "kind": "shallow donor"}], "formation_energy_with_fermi_level_at_valence_band_top_eV": {"+1": -0.26, "0": 0.51}, "formation_energy_with_fermi_level_in_mid_gap_eV": 0.14, "growth_for_these_energies": {"favours_the_defect": "most", "chemical_potentials_from_elements_at_0_K_eV": {"Al": 0.0, "Zn": -0.08}, "in_equilibrium_with": ["elemental Al", "solid Ba₃AlSb₃ from the Materials Project"]}}, "ground_state": {"method": "r²SCAN+rVV10", "program": "our DFT code", "energy_above_hull_meV_per_atom": 0, "magnetic_order": "none"}, "notes_on_the_results": {"notes": ["Aligned by the mean electrostatic potential, HSE06's valence-band top lies 0.15 eV below r²SCAN+rVV10's, and its conduction-band bottom 0.16 eV above r²SCAN+rVV10's, whose gap is 0.48 eV with the supercell's settings. These values leave out spin–orbit coupling, which narrows the ground state's gap by 0.20 eV. Unless it is said below, a deep level stays put while those edges move, so its depth changes by that edge's shift.", "The level (+1/0) is shallow: no deeper state of its electron was found by a search that began in PBEsol, and a hydrogen-like model with a calculated band mass of 0.64 free-electron masses binds it by roughly 0.025 eV.", "At a charge of +1, it has 4 Sb at 2.73 Å and 4 Ba at 3.48 Å, where Zn had 4 Sb at 2.77 Å and 4 Ba at 3.37 Å.", "At a charge of −1 the extra electrons spread widely from each of the search's usual starting structures that settled in PBEsol, whose conduction band lies too low. So three distorted starting structures were relaxed again at a k-point where that band lies 0.13 eV higher. None gave a settled structure with those electrons localised in the gap. A DX centre isn't ruled out.", "With the Fermi level less than 0.26 eV above the valence-band top its energy is below zero, so it would form until it had pushed the Fermi level back."]}, "run_times": {"this_property": ["Our DFT code, r²SCAN single point, 2 runs (10 atoms): 12 s (32 k-points) and 15 s (128 k-points) on 4 vCPUs (AMD EPYC).", "Our DFT code, r²SCAN single point with band energies (10 atoms, 72 k-points, bands at 80 k-points): 10 s on 16 vCPUs (AMD EPYC).", "Our DFT code, r²SCAN single point with band energies, 2 runs (10 atoms): 9 s (48 k-points, bands at 4 k-points) and 18 s (72 k-points, bands at 22 k-points) on 4 vCPUs.", "Our DFT code, HSE06 single point with band energies (10 atoms, 48 k-points, bands at 2 k-points): 3.6 min on 16 vCPUs (AMD EPYC).", "Our DFT code, r²SCAN DFPT Γ-point phonons, permittivity and Born charges with their ground state (10 atoms, 128 k-points, further k-points of its own for the field's response): 8.3 min on 4 vCPUs (Intel Xeon 6975P-C).", "pydefect, finite-size charge corrections, 7 runs: 2 to 3 s each on 4 vCPUs (AMD EPYC), summing to 20 s.", "Its runs, timed or not, include those on the perfect crystal, and any on an element, but not those behind its hull of competing phases."]}}